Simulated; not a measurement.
{"material": "amorphous Ge₃₆Sb₂₆Se₃₈", "nominal_atomic_percent": {"Ge": 36.0, "Sb": 26.0, "Se": 38.0}, "how_its_cells_were_made": "A learned potential (a NEP) cooled 6 melts of about 100 atoms (starting temperature 1200 K) at 0.7 K/ps, under 0.3 GPa, and another, PET-MAD, annealed them. VASP, in r²SCAN+rVV10 without spin, then relaxed each glass's atoms and volume at 0 K. The melts were cooled under a load, which was chosen to bring six trial glasses near their measured densities. So fast a quench leaves more disorder than a real glass has, and the composition may really crystallise or unmix.", "cell": "Number 5 of 6. One cell's values scatter about the glass's.", "atoms_in_the_cell": {"Ge": 36, "Sb": 26, "Se": 38}, "structure": {"method": "A learned potential's quench, last relaxed in r²SCAN+rVV10 by our DFT code.", "cubic_cell_side_angstrom": 14.093, "positions_angstrom": {"Ge": [[5.23, 5.0, 3.69], [9.46, 10.9, 0.69], [12.84, 1.82, 13.06], [1.96, 10.96, 5.63], [0.36, 9.97, 7.39], [5.47, 12.55, 1.85], [2.82, 9.74, 10.18], [3.89, 2.19, 6.88], [3.24, 12.02, 9.34], [6.93, 3.98, 9.48], [10.86, 2.64, 8.37], [0.86, 8.61, 11.19], [9.57, 3.15, 12.16], [6.23, 11.18, 12.31], [6.09, 2.28, 1.31], [3.47, 13.82, 11.1], [12.72, 13.03, 2.43], [6.14, 13.37, 11.06], [12.64, 13.14, 7.62], [1.49, 1.77, 7.5], [6.46, 4.82, 5.79], [7.57, 7.04, 6.07], [10.69, 4.22, 10.24], [8.43, 2.5, 8.0], [1.58, 13.86, 0.39], [1.35, 6.96, 3.36], [11.53, 0.46, 9.31], [5.91, 13.47, 7.28], [3.55, 2.14, 12.22], [1.56, 1.11, 9.92], [12.18, 9.8, 6.45], [11.77, 4.08, 0.72], [12.82, 4.43, 4.51], [4.58, 9.4, 11.88], [12.52, 2.96, 6.52], [0.52, 12.64, 4.09]], "Sb": [[4.02, 2.69, 3.03], [10.82, 8.73, 8.52], [8.83, 10.83, 8.7], [11.43, 8.1, 4.54], [8.37, 9.88, 11.37], [10.16, 6.55, 6.71], [6.97, 10.55, 5.82], [4.96, 8.8, 2.92], [0.28, 7.51, 8.56], [13.86, 0.64, 5.83], [0.93, 4.89, 1.53], [11.77, 8.03, 11.23], [13.25, 8.83, 1.06], [7.7, 8.47, 3.79], [3.72, 8.07, 0.05], [5.34, 4.02, 13.41], [3.93, 5.92, 10.27], [3.71, 6.98, 4.68], [8.9, 13.98, 1.67], [6.35, 6.81, 13.95], [9.27, 13.35, 10.22], [9.25, 7.24, 12.52], [3.12, 7.9, 8.25], [12.97, 5.43, 10.93], [13.8, 6.74, 5.46], [4.48, 11.13, 4.51]], "Se": [[13.79, 11.59, 9.06], [0.59, 3.23, 3.57], [7.02, 5.83, 2.32], [2.28, 13.42, 2.63], [4.37, 4.53, 7.05], [11.22, 5.14, 2.9], [8.41, 0.08, 7.71], [9.9, 8.39, 0.66], [9.49, 4.69, 13.98], [12.8, 6.03, 13.5], [2.0, 2.04, 0.04], [10.25, 11.33, 12.39], [1.24, 9.26, 2.63], [8.29, 2.38, 2.18], [3.49, 5.15, 1.17], [8.13, 3.14, 5.72], [11.77, 10.85, 2.06], [5.04, 1.26, 8.75], [6.06, 0.24, 0.08], [5.72, 11.69, 9.15], [2.19, 6.72, 12.19], [5.87, 7.51, 11.02], [11.02, 0.39, 3.2], [2.79, 12.8, 7.11], [6.48, 8.56, 7.54], [8.84, 5.63, 9.65], [0.29, 10.02, 13.13], [1.96, 3.31, 10.76], [11.14, 11.93, 6.19], [10.45, 1.09, 12.89], [13.42, 0.42, 10.86], [6.68, 10.72, 0.51], [7.28, 2.68, 11.61], [0.34, 3.91, 7.67], [4.89, 1.13, 5.0], [7.31, 12.99, 3.49], [13.28, 13.58, 0.05], [2.71, 12.43, 12.98]]}}, "density": {"method": "The volume that VASP's r²SCAN+rVV10 gave after the learned potential's quench.", "known_error": "It was about 4% under the measured density in 32 chalcogenide glasses and films.", "g_per_cm3": 5.21}, "thermal_conductivity": {"method": "Calculated by the harmonic theory of Allen and Feldman, in r²SCAN+rVV10 without spin, by our plane-wave PAW DFT code. That relaxed the cell's atoms again at its volume, to 0.003 eV/Å, and found its force constants by perturbation theory, at 300 eV and Γ. They were interpolated to 4×4×4 wavevectors. The long-ranged forces of the Born charges are left out in this cell, where the filled and empty levels at that k-point, which may be a defect's, lie within 0.5 eV, and the levels there are smeared by 0.05 eV. A mode's diffusivity sums its couplings to the others by the heat flux, and we gave that sum's delta function a Gaussian's standard deviation of 0.39 meV, which is four spacings of the lower half of the modes. The modes have Bose–Einstein statistics, and the structure is frozen at every temperature. Anharmonicity, the long free paths of sound waves, any electrons' heat and a film's interfaces are left out.", "known_error": "It usually reads low, and it failed its check on changes. For about 35 chalcogenide glasses and films at room temperature, it gave a median of about 0.75 of the measured value, and 0.6 to 1.15 for eight in ten. Most bulk selenides read about 0.7, as did Ge₂Sb₂Te₅, the best-measured film, while one laboratory's films and two Te-rich glasses mostly read high. It followed the changes among bulk Ge–Ga–Se glasses, but among like tellurides it did worse than assuming none. Other temperatures are unchecked, and many such glasses soften or crystallise below 600 K.", "at_300_k_w_per_m_k": 0.186, "along_x_y_and_z_at_300_k_w_per_m_k": [0.182, 0.185, 0.191], "by_temperature_w_per_m_k": {"100 K": 0.168, "150 K": 0.179, "200 K": 0.183, "250 K": 0.185, "300 K": 0.186, "400 K": 0.187, "500 K": 0.188, "600 K": 0.188}}, "run_times": ["r²SCAN+rVV10 relaxation, perturbation theory and Allen–Feldman sums in our DFT code (100 atoms): 905 s on 16 vCPUs (AMD EPYC)."]}